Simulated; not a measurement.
{"formula": "Cs4CaNi3F12", "space_group": "R-3m", "property": "magnetic ground state among collinear orders", "method": {"name": "r²SCAN+U (U = 2.4 eV on Ni)", "program": "dft", "known_error": "On oxides and halides with a U in our tests, it told rightly whether a magnet has a net moment or is an antiferromagnet in 158 of 184, missed measured ordered moments by 0.3 μB on average, and gave an order to 10 of 11 that really have none. Its competing phases and elements may have used one too. Put on one zero, their energies agreed within 0.13 meV per atom in nine of ten, but about one magnetic run in fifty ended in another state."}, "notes": ["The moments are spins alone, and a site's is that within a sphere whose radius is about 0.4 of its atom's shortest bond.", "A label such as Ni1 counts that element's sites, in the structure's order.", "In our tests on five chlorides and bromides, the gap in r²SCAN with a U was up to 1.5 eV too narrow. We have tested no fluoride, whose gap may be several eV too narrow."], "caution": "Some of these results are doubtful; see the notes after them.", "structure": {"cell": {"a": 6.222, "c": 30.075}, "sites": [["Cs", "6c", 0, 0, 0.1307], ["Cs", "6c", 0, 0, 0.285], ["Ca", "3a", 0, 0, 0], ["Ni", "3b", 0, 0, 0.5], ["Ni", "6c", 0, 0, 0.4102], ["F", "18h", 0.1414, 0.8586, 0.4564], ["F", "18h", 0.1583, 0.8417, 0.6248]], "relaxed_in": "r²SCAN+U (U = 2.4 eV on Ni)", "starting_structure": "a calculated one from the Materials Cloud three-dimensional crystals database, as copied in the data set Massive Atomic Diversity"}, "values": {"magnetic_order": "ferromagnetic", "kind_of_order_is_decided_in_this_method": false, "net_moment_μB_per_formula_unit": 6.0, "magnetisation_T": 0.21, "site_moments_μB": {"Ni1": 1.74, "Ni2": 1.75, "F1": 0.06}, "list_of_orders": [{"order": "spins opposed in none of the Ni1–Ni2 pairs at 2.70 Å and 1/3 of the Ni2–Ni2 pairs at 5.86 Å", "energy_meV_per_magnetic_atom": -0.1}, {"order": "spins opposed in none of the Ni1–Ni2 pairs at 2.70 Å and all of the Ni2–Ni2 pairs at 5.86 Å", "energy_meV_per_magnetic_atom": -0.1}, {"order": "parallel spins", "energy_meV_per_magnetic_atom": 0}, {"order": "spins opposed in all of the Ni1–Ni2 pairs at 2.70 Å and all of the Ni2–Ni2 pairs at 5.86 Å", "energy_meV_per_magnetic_atom": 3.4}]}, "ground_state": {"method": "r²SCAN+U", "program": "dft", "energy_above_hull_meV_per_atom": 0}, "notes_on_the_results": {"notes": ["By their coarse meshes of k-points, the list's energies can be several meV off.", "The magnetic order is undecided, since the lowest states are too close to rank with confidence. One of them has opposed spins and no net moment, and the values are for another.", "No state is clearly lower than this one, of those found from 12 collinear starts. The list's distances and energies, per Ni, are from rougher runs with fewer k-points, on the structure relaxed from parallel spins. With the full k-points, and relaxed only where that promised a gain, the best other state lies 0.1 meV per Ni lower. That is so slight that parallel spins are shown by convention. In the rougher runs, an opposed order at +1.7 meV per Ni has a gap in r²SCAN+U that is 0.07 eV wider than parallel spins'. The list leaves out further states, from 0.0 up."]}}